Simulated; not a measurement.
{"formula": "La4NiGa", "space_group": "P2_1/m", "property": "relaxed structure and formation energy", "method": {"name": "r²SCAN", "program": "dft", "known_error": "On alloys and other crystals with few anions or none in our tests, it missed measured formation enthalpies by 0.05 eV per atom and volumes by 1.5% on average. Its competing phases and elements may have used any of our builds. Put on one zero, their energies agreed within 0.13 meV per atom in nine of ten, but about one magnetic run in fifty ended in another state."}, "notes": ["A learned potential took the relaxation's first steps, and DFT finished it. No distortion of lower symmetry was looked for, except any that an order of spins or orbitals brings, so the crystal may be unstable against one.", "The hull is built from a list of measured and predicted phases of these elements, in the same method. Most of those were relaxed by a learned potential and then loosely by DFT, which in a few left the potential's cell as it was.", "In our tests the cohesive energies of 22 transition metals missed by 0.4 eV per atom on average, and a compound carries its elements' errors in proportion.", "The states at the Fermi level are averaged over about 0.1 eV.", "A label such as La1 counts that element's sites, in the structure's order.", "The formation energy is relative to double hcp La, ferromagnetic fcc Ni and α-Ga.", "Our list of phases has no other structure of this formula, so none was compared.", "r²SCAN can give a metal moments that are too large, or that the real one lacks, and can choose the wrong order."], "structure": {"cell": {"a": 6.252, "b": 7.109, "c": 8.136, "beta": 95.35}, "sites": [["La", "2e", 0.1005, 0.25, 0.0698], ["La", "2e", 0.857, 0.25, 0.6105], ["La", "4f", 0.4093, 0.4986, 0.7724], ["Ni", "2e", 0.6768, 0.25, 0.9503], ["Ga", "2e", 0.2938, 0.25, 0.4436]], "relaxed_in": "r²SCAN", "before_relaxation": {"source": "a calculated one from the Alexandria database", "space_group": "P2_1/m", "cell": {"a": 6.274, "b": 7.11, "c": 8.064, "beta": 94.14}, "sites": [["La", "2e", 0.1087, 0.25, 0.0752], ["La", "2e", 0.8559, 0.25, 0.6202], ["La", "4f", 0.398, 0.5033, 0.771], ["Ni", "2e", 0.6748, 0.25, 0.9474], ["Ga", "2e", 0.2966, 0.25, 0.4454]]}}, "values": {"formation_energy_eV_per_atom": -0.308, "energy_above_hull_meV_per_atom": 50, "cohesive_energy_eV_per_atom": 4.18, "band_gap_eV": 0.0, "states_at_fermi_level_per_eV_per_atom": 0.73, "unenhanced_sommerfeld_coefficient_mJ_per_K2_per_mol_of_atoms": 1.71, "density_g_per_cm3": 6.31, "volume_Å3_per_atom": 30.0, "magnetic_order": "antiferromagnetic", "kind_of_order_is_decided_in_this_method": true, "net_moment_μB_per_formula_unit": 0.0, "dimensions_of_bonding": 3, "is_polar": false, "nearest_neighbours_Å": {"La–Ni": 2.74, "La–Ga": 3.16}, "neighbours": {"La1": "1 Ni at 2.74 Å, 1 Ga at 3.17 Å (Ni–La–Ga 128°) and 9 La at 3.67 to 3.97 Å [3 more Ni at 3.82 to 3.83 Å]", "La2": "1 Ni at 3.08 Å, 4 Ga (1 at 3.16, 1 at 3.65 and 2 at 3.69 Å) and 7 La at 3.66 to 3.99 Å", "La3": "2 Ni at 2.75 and 2.97 Å, 2 Ga at 3.21 and 3.23 Å and 9 La at 3.54 to 3.99 Å", "Ni": "6 La at 2.74 to 3.08 Å [trigonal prism]", "Ga": "9 La (6 at 3.16 to 3.23 and 3 at 3.65 to 3.69 Å)"}, "lowest_mixture_of_other_formulas": [{"formula": "La7Ni3", "space_group": "P6_3mc", "share_of_atoms": 0.556, "formation_energy_eV_per_atom": -0.2, "structure_is_from": "the Materials Project"}, {"formula": "La5Ga3", "space_group": "P4/ncc", "share_of_atoms": 0.444, "formation_energy_eV_per_atom": -0.557, "structure_is_from": "the Materials Project"}], "energy_above_that_mixture_meV_per_atom": 50}, "run_times": {"relaxation_and_ground_state": ["The learned potential PET-OMat, first guess at the structure, which DFT may not use (12 atoms): 10 s on 4 vCPUs (Intel Xeon).", "r²SCAN single point, 2 runs (12 atoms): 16 s (96 k-points, light settings) and 69 s (36 k-points, spin-polarised) on 4 vCPUs (AMD EPYC).", "r²SCAN single point, 11 runs (12 atoms, spin-polarised): from 15 s (96 k-points, light settings) to 3.5 min (252 k-points) on 16 vCPUs, summing to 9.0 min.", "r²SCAN relaxation (12 atoms, 108 k-points, spin-polarised, 8 steps): 61 s on 16 vCPUs (AMD EPYC).", "r²SCAN single point with band energies (12 atoms, 252 k-points, bands at 176 k-points, spin-polarised): 4.5 min on 16 vCPUs (Intel Xeon).", "Together these used 4.0 vCPU-hours."]}}